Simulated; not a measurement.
{"formula": "Rb2Te", "space_group": "P6_3/mmc", "property": "electronic permittivity and Born charges", "method": {"name": "HSE06 perturbation theory, with the ions held, on the structure from r²SCAN+rVV10", "program": "dft", "known_error": "In our tests of HSE06 on 19 crystals without moments, the electronic permittivity was typically 2% from the measured one, and at worst 35% too low."}, "notes": ["The indices and the reflectance, at normal incidence, hold well below the gap and above the vibrations, and the polarisability is by Clausius and Mossotti's relation. A single permittivity is a mean over directions, and the single index and the reflectance follow from the mean electronic permittivity. The principal indices are listed lowest first, and the birefringence is their spread.", "Tensors have x along a and y in the plane of a and b, and a Born tensor is that of the atom at its site's listed position, with a row for each direction of the field. An element's sites are numbered in the structure's order.", "The structure's stability wasn't tested in HSE06.", "The values leave out spin–orbit coupling.", "The remaining notes are on the crystal's structure and ground state.", "A real form can lie above another if it is made at high pressure or temperature. DFT can also misrank two forms, as r²SCAN puts rutile above anatase, and hcp Co above bcc.", "The gap in r²SCAN+rVV10 is typically 20 to 30% too narrow, by our tests.", "With spin–orbit coupling a gap in r²SCAN+rVV10 is usually too narrow, so it needn't be nearer the real one than the gap without."], "caution": "The crystal's structure or ground state is in some doubt; see the notes after the results.", "values": {"electronic_permittivity": 3.99, "refractive_index": 2.0, "principal_refractive_indices": [1.978, 2.006, 2.006], "birefringence": 0.028, "reflectance_below_the_gap": 0.111, "electronic_polarisability_Å3_per_formula_unit": 14.7, "electronic_permittivity_tensor": [[4.02, 0, 0], [0, 4.02, 0], [0, 0, 3.91]], "born_charges_e": [{"site": "Rb1", "mean": 1.21, "tensor": [[1.32, 0, 0], [0, 1.32, 0], [0, 0, 1.0]]}, {"site": "Rb2", "mean": 0.98, "tensor": [[0.91, 0, 0], [0, 0.91, 0], [0, 0, 1.12]]}, {"site": "Te", "mean": -2.19, "tensor": [[-2.23, 0, 0], [0, -2.23, 0], [0, 0, -2.12]]}]}, "structure": {"cell": {"a": 6.056, "c": 7.795}, "sites": [["Rb", "2a", 0, 0, 0], ["Rb", "2c", "1/3", "2/3", 0.25], ["Te", "2d", "1/3", "2/3", 0.75]], "relaxed_in": "r²SCAN+rVV10", "starting_structure": "a calculated one from the Materials Project"}, "ground_state": {"method": "r²SCAN+rVV10", "program": "dft", "energy_above_hull_meV_per_atom": 10, "magnetic_order": "none"}, "notes_on_the_results": {"notes": ["The remaining notes are on the crystal's structure and ground state.", "The crystal lies 10 meV per atom above another structure of this formula, one from the Materials Project in space group Pnma."]}, "run_times": {"this_property": ["HSE06 single point (6 atoms, 3×3×3 k-mesh): 13 s on 16 vCPUs (Intel Xeon).", "HSE06 DFPT permittivity and Born charges with their ground state (6 atoms, 3×3×3 k-mesh, 4×4×4 k-mesh for the field's response in a reduced basis, 600-point k-mesh for the sum of the electric susceptibility, 2×2×2 k-mesh for the exact exchange in that response): 8.2 min on 16 vCPUs (AMD EPYC).", "Together these used 2.2 vCPU-hours."]}}